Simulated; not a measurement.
{"formula": "BeH2", "space_group": "Ibam", "property": "the elastic constants, and the bulk, shear and Young's moduli, in a hybrid", "method": {"name": "small strains in a hybrid, starting from the crystal as relaxed in HSEsol", "program": "dft", "run_in": "HSEsol", "as_run": ["The DFT code strained the relaxed crystal in HSEsol. Its stresses are corrected for a coarse k-mesh by runs of r²SCAN."], "by_quantity": ["bulk modulus: HSEsol, Hill's mean"], "in_general": "The crystal is strained slightly along each independent direction, in the hybrid that relaxed it and its own magnetic order. Each cell's atoms are relaxed on a coarse k-mesh, and r²SCAN's change of stress on a fine one corrects for that, except in a magnetic or correlated insulator, or where a strain nearly closes r²SCAN's gap. The moduli are Hill's means at 0 K. The DFT code relaxes the crystal and each strained cell's atoms, and gives the stresses. Our own scripts combine them and fit the constants."}, "notes": ["The DFT code strained the relaxed crystal in HSEsol. Its stresses are corrected for a coarse k-mesh by runs of r²SCAN."], "structure": {"cell": {"a": 4.016, "b": 8.79, "c": 7.55}, "sites": [["Be", "4a", 0, 0, 0.25], ["Be", "8j", 0.1199, 0.1682, 0], ["H", "8j", 0.235, 0.8169, 0], ["H", "16k", 0.2354, 0.089, 0.1531]], "relaxed_in": "HSEsol", "starting_structure": "a measured one from the Crystallography Open Database"}, "values": {"bulk_modulus_in_GPa": 29, "shear_modulus_in_GPa": 28, "Young's_modulus_in_GPa": 63}, "notes_on_the_results": {"notes": ["Elastic constants in GPa (atoms relaxed under strains of about 1%, x along a and y in the plane of a and b): C₁₁ = 54.4, C₁₂ = 2.6, C₁₃ = 3.4, C₂₂ = 77.7, C₂₃ = 12.9, C₃₃ = 97.4, C₄₄ = 33.3, C₅₅ = 16.9, C₆₆ = 26.3.", "A polycrystal, by Hill's mean: bulk modulus 28.6 GPa, shear modulus 28.0 GPa, Young's modulus 63.3 GPa, Poisson's ratio 0.13.", "Held at the hybrid's lattice and not its own, and with its atoms relaxed, r²SCAN gives a bulk modulus of 33.2 GPa and a shear modulus of 28.8 GPa."]}, "run_times": {"this_calculation": ["r²SCAN relaxation in a fixed cell for the elastic constants, 7 runs (18 atoms, 144 k-points): from 5 s (4 steps) to 15 s (6 steps) on 16 vCPUs, summing to 56 s.", "HSEsol relaxation in a fixed cell for the elastic constants, 6 runs (18 atoms, 24 k-points): from 11 s (2 steps) to 46 s (3 steps) on 16 vCPUs, summing to 3.0 min.", "r²SCAN single point for the elastic constants, 12 runs (18 atoms): from 2 s (24 k-points) to 7 s (144 k-points) on 4 vCPUs, summing to 46 s.", "Together these used 67 vCPU-minutes."]}}